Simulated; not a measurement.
{"formula": "Gd2ZrO5", "space_group": "Cmcm", "property": "band gap", "method": {"name": "HSE06, without phonons or spin–orbit coupling", "program": "dft"}, "notes": ["HSE06's band edges were sought on its k-mesh, at points where the ground state's bands lie at or near their edges, and where its own levels pointed to a narrower gap. So a place that symmetry doesn't fix is usually taken from those bands, and is only rough.", "HSE06 with spin–orbit coupling isn't set up here for magnets.", "Coordinates of k are in the reciprocal axes of the conventional cell.", "The remaining notes are on the crystal's structure and ground state.", "r²SCAN can choose the wrong magnetic order, or give one to a crystal that really has none."], "caution": "The crystal's structure or ground state is in some doubt; see the notes after the results.", "values": {"band_gap_eV": 5.48, "gap_type": "indirect", "valence_top_at": "near k = (0.36, 0, 0)", "conduction_bottom_at": "Γ", "least_direct_gap_eV": 5.59, "least_direct_gap_at": "Γ", "band_gap_with_spin_orbit_eV": null}, "structure": {"cell": {"a": 4.134, "b": 11.406, "c": 10.973}, "sites": [["Gd", "8f", 0, 0.1397, 0.0674], ["Zr", "4c", 0, 0.8252, 0.25], ["O", "4c", 0, 0.2672, 0.25], ["O", "8f", 0, 0.049, 0.6193], ["O", "8f", 0, 0.2884, 0.5884]], "relaxed_in": "r²SCAN", "starting_structure": "a calculated one, made by putting other elements into a structure from the Materials Project or the Crystallography Open Database and relaxing it with the learned potential PET-OMat"}, "ground_state": {"method": "r²SCAN", "program": "dft", "energy_above_hull_meV_per_atom": 54, "band_gap_eV": 4.29, "magnetic_order": "antiferromagnetic"}, "notes_on_the_results": {"notes": ["The remaining notes are on the crystal's structure and ground state.", "Learned potentials relaxed some other structures of this formula and put them higher, and DFT didn't calculate them, so one may still be lower."], "on_the_method": {"known_error": "In our tests on crystals other than halides to which it gave 4 to 6 eV, HSE06 missed 14 measured band gaps by 0.4 eV on average, nearly always too narrow, and 28 edges of absorption by as much, either way."}}, "run_times": {"this_property": ["HSE06 single point with band energies (16 atoms, 24 k-points, bands at 1 k-point, spin-polarised): 85 s on 16 vCPUs (AMD EPYC)."]}}